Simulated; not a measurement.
{"formula": "MnTi3Sn2(PO4)6", "space_group": "R3", "property": "orbital make-up of the electronic states", "method": {"name": "r²SCAN+U (U = 1.7 eV on Mn and 1.4 eV on Ti), with Löwdin's projections of the states", "program": "our DFT code", "known_error": "In our tests on eleven compounds of Cr to Ni, VASP's U, which acts on other orbitals than our DFT code's, gave the d states 1 to 9 points more of the valence edge, in one made the lowest empty state another band's, and moved the d states' centre up by up to 0.4 eV and the anion's p down by up to 0.6 in the five where those were compared, while another choice of orbitals often changes a share by 10 to 60% of itself."}, "notes": ["Our DFT code projects the states on free atoms' orbitals, made orthogonal by Löwdin's method, and our own script averages over energy, so counts and shares are approximate.", "A shell's centre is the mean energy of the middle 80% of its filled states, over all its element's atoms, and its marks are the means around their 10% and 90% points. Its count includes its share of the bonds, so a formally empty shell has one too.", "What a shell has below the lowest energy that is counted, as in the 2s bands of N, O and F, is left out, so its count can be short.", "Energies are from the valence-band top, and states are counted down to −12 eV, or −17 for Sn 5s. A shell may have gaps between its marks, so its centre is a mean and needn't be a level. Weight in a distant band can pull a mark far out, and the centre too.", "The U lowers the filled states of the shell that it acts on and raises the empty ones, so these figures depend on its size.", "The shares of the highest filled and the lowest empty state are means over any states that are degenerate with them. Those within 0.3 eV can differ, since a flatter band nearby can outweigh that state.", "The rest of the states lies in shells that aren't named, such as most elements' outer s, or in no orbital, as between the atoms. Most metals' empty p shells aren't projected on, so their neighbours' counts and shares take in part of that weight.", "These states are calculated without spin–orbit coupling, which would split Sn 5p.", "The remaining notes are on the crystal's structure and ground state.", "In our tests on oxides, the gap in r²SCAN with a U missed measured ones by 0.5 eV on average, and was about as often too wide as too narrow.", "r²SCAN+U can choose the wrong magnetic order, or give one to a crystal that really has none."], "caution": "The crystal's structure or ground state is in some doubt; see the notes after the results.", "values": {"filled_shells": {"Mn 3d": {"electrons_per_atom": 5.2, "centre_eV": -1.76, "lower_mark_eV": -4.8, "upper_mark_eV": 0.0}, "Ti 3d": {"electrons_per_atom": 1.9, "centre_eV": -5.25, "lower_mark_eV": -8.5, "upper_mark_eV": -2.5}, "Sn 5s": {"electrons_per_atom": 1.8, "centre_eV": -3.95, "lower_mark_eV": -8.9, "upper_mark_eV": -1.2}, "Sn 5p": {"electrons_per_atom": 0.9, "centre_eV": -4.0, "lower_mark_eV": -8.0, "upper_mark_eV": -1.2}, "P 3p": {"electrons_per_atom": 1.0, "centre_eV": -6.46, "lower_mark_eV": -7.8, "upper_mark_eV": -3.7}, "O 2p": {"electrons_per_atom": 5.0, "centre_eV": -4.25, "lower_mark_eV": -7.8, "upper_mark_eV": -1.9}}, "shares_within_0.3_eV_of_the_valence_band_top_percent": {"Mn 3d": 57, "O 2p": 36, "Ti 3d": 1, "P 3p": 1, "the rest": 4}, "shares_within_0.3_eV_of_the_conduction_band_bottom_percent": {"Ti 3d": 81, "O 2p": 13, "P 3p": 2, "Sn 5p": 1, "the rest": 3}, "shares_of_the_highest_filled_state_percent": {"Mn 3d": 56, "O 2p": 38, "P 3p": 1, "the rest": 4}, "shares_of_the_lowest_empty_state_percent": {"Ti 3d": 82, "O 2p": 11, "Sn 5p": 2, "P 3p": 2, "the rest": 4}, "other_spins_edge_below_the_valence_band_top_eV": 1.13, "other_spins_edge_above_the_conduction_band_bottom_eV": 0.01, "top_and_bottom_have_opposite_spins": false}, "structure": {"cell": {"a": 8.36, "c": 23.463}, "sites": [["Mn", "3a", 0, 0, 0.0083], ["Ti", "3a", 0, 0, 0.1926], ["Ti", "3a", 0, 0, 0.4962], ["Ti", "3a", 0, 0, 0.7016], ["Sn", "3a", 0, 0, 0.3315], ["Sn", "3a", 0, 0, 0.8734], ["P", "9b", 0.0041, 0.2966, 0.0981], ["P", "9b", 0.0544, 0.6747, 0.2652], ["O", "9b", -0.0208, 0.8021, 0.5439], ["O", "9b", -0.0097, 0.8204, 0.2594], ["O", "9b", 0.0624, 0.2111, 0.7479], ["O", "9b", 0.0936, 0.2479, 0.0509], ["O", "9b", 0.1283, 0.4972, 0.1167], ["O", "9b", 0.1747, 0.7232, 0.3182], ["O", "9b", 0.1613, 0.462, 0.8191], ["O", "9b", 0.1853, 0.7327, 0.6037]], "relaxed_in": "r²SCAN+U (U = 1.7 eV on Mn and 1.4 eV on Ti)", "starting_structure": "a calculated one from the Materials Project"}, "ground_state": {"method": "r²SCAN+U", "program": "our DFT code", "energy_above_hull_meV_per_atom": 5, "magnetic_order": "ferromagnetic", "kind_of_order_is_decided_in_this_method": false}, "notes_on_the_results": {"notes": ["The remaining notes are on the crystal's structure and ground state.", "The magnetic order is undecided, since the lowest states are too close to rank with confidence. The spins lie 8.4 Å or more apart and hardly couple, so they would be paramagnetic at all but the lowest temperatures."]}, "run_times": {"this_property": ["Our DFT code, r²SCAN+U single point with density of states (36 atoms, 4×4×4 k-mesh, 8×8×8 k-mesh for the density of states, spin-polarised): 3.7 min on 16 vCPUs (AMD EPYC)."]}}